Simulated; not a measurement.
{"property": "capture of carriers at a defect's level", "host": "monoclinic HfO₂", "formula": "HfO2", "space_group": "P2_1/c", "defect": "C on a site of O next to W on a site of Hf", "symbol": "C_O–W_Hf", "level": "(-2/-3)", "lies_on": "site 1 of O's 2 kinds (4 Hf at a mean 2.20 Å in the crystal)", "series": ["Capture at the levels of C_O–W_Hf in monoclinic HfO₂", "Capture at the (-2/-3) level of C_O in monoclinic HfO₂, alone and with a neighbouring defect", "Capture at the (-2/-3) level of W_Hf in monoclinic HfO₂, alone and with a neighbouring defect"], "method": "Every value is calculated by DFT, and not measured, in our plane-wave PAW DFT code. Each is under its method's name: the screened hybrid HSE06; DD-r²SCAN, which is r²SCAN with a share of 1/ε∞ = 0.22 of unscreened exact exchange; the middle-range hybrid HISS; or plain r²SCAN, whose gap is too narrow. The cell has 144 sites, on r²SCAN's lattice, with one mean-value k-point and smooth cutoffs centred on 510 eV (HSE06 and HISS) and 540 eV (DD-r²SCAN and r²SCAN). Each charge's start came from a search of many sites, shapes and spins in r²SCAN and HSE06, on an earlier build. HSE06 relaxed those starts. To find two states that a downhill path joins, one charge's structure is then given the other charge and relaxed. Each method relaxed both states at those spins, and followed each along the line through the minima, with closed shells kept unpolarised. Lower electronic states were searched for at both minima's structures, and not at the other points. The points take a looser SCF tolerance than the default, which moved a test's energy by under 0.2 meV. Where the carrier leaves its orbital on the defect, the difference of the two curves is extended as a straight line. Levels have Kumagai and Oba's correction (Phys. Rev. B 89, 195205), and count from that method's own band edges. The ions beyond the cell are added, as a second vibration that a point charge displaces, to the relaxation energies, Huang–Rhys factors, light, barriers and cross-sections. Cross-sections follow Alkauskas, Yan and Van de Walle (Phys. Rev. B 90, 075202), on each method's anharmonic curves. All take HSE06's electron–phonon coupling with the bands within 26 meV of the edge, uncorrected for the cell's charge, and a point charge's Sommerfeld factor at HSE06's harmonic mean mass. That analysis is by our own code. There is no spin–orbit coupling, dispersion term, vibrational entropy or narrowing of the gap by vibrations.", "lab_check": {"result": "This kind missed most of the marks that were set before it was compared with measurements. Only its levels passed. The figures are HSE06's, mostly for Si, Ge and GaN, and no gate oxide or silicon nitride was checked.", "levels": "Passed in HSE06 and DD-r²SCAN, and missed in the other two. 55 of 57 were found, and missed by 0.13 eV on average (10% of the gap), and by up to 0.67. DD-r²SCAN's missed by 0.13, HISS's by 0.18 and r²SCAN's by 0.28. Differences within a host missed by 0.14 eV, which is 90% of their mean size, though those over 0.2 eV had the right sign in 93% of pairs. The only three in oxides (Ga₂O₃ and ZnO) were all about 0.4 eV too shallow (34 to 71% of their depth). HSE06's gaps of GaN and AlN are 8% too narrow, and the other hybrids' 5 to 16% too wide. Oxides' gaps may be further off.", "relaxation_energies": "Missed. 20 were too large by 0.17 eV on average (53% of the measured mean), as an offset and not a factor, and the other hybrids' were larger still. In GaN about 0.07 eV of that comes from how the measured ones are defined. Changes within a host were good to 28%, and those over 0.1 eV had the right sign in 96% of pairs. Ten phonon energies were 37% too low, largely as they leave out the ions beyond the cell.", "light": "Missed. All 16 energies were too low, by 0.45 eV on average (17%; DD-r²SCAN's missed by 12% and HISS's by 11%) and by up to 1.3 in ZnO, though changes over 0.2 eV within a host all had the right sign. Ten widths in GaN were within 11% on average, but their order was unreliable.", "cross_sections": "Missed badly. 30 of 44 got a value. The 16 that release under three times their relaxation energy were off by a median factor of 10, and by up to 10⁵. The other 14 were off by a median factor of about 6,000, and by up to 10¹⁰ or more, nearly all too low, as were all 7 at attractive centres.", "barriers": "Missed. The cross-sections' own had a value for only 11, which missed by 0.02 eV on average, or as much as their size. Of the 16 classical barriers on the curves, 8 were under 0.1 eV, and the rest were 0.12 to 2.3 eV. So a high barrier or a small cross-section here doesn't show that the real capture is slow."}, "known_error": "A random sample, of 69 levels of 25 defects, was repeated in HSE06 in a cell about twice as large, at one k-point. In gaps over 2 eV the levels moved by 0.3% of the gap on average, the relaxation energies by 1.5% of their mean and the barriers by 5% of theirs. In narrower gaps those were 1.3%, 7% and 27%, the last mostly in a few cases. Cross-sections typically moved under twofold, but at worst by over 10⁵ (in Ge). By the later, fuller set of those repeats, about one in nine distances between the minima, and one in seven Huang–Rhys factors, moved by 10% or more. Searching 26 crossings in all coordinates changed their barriers by about 20% of their mean, and lowered 5 by over 0.1 eV. In a small cell, VASP's HSE06 repeated 172 sums of the two relaxation energies to 0.3% of their mean in the wider gaps, and to 0.5% in the narrower. In one more it ended in another electronic state, and was 55% higher. A barrier that rests on an extended curve is rough. Searching 61 defects again, with three times the random moves, found a lower state at 7 of their 183 stable charges (4%).", "definitions": "Q is the mass-weighted distance along the straight line from the higher charge's minimum (x = 0) to the lower's (x = 1). A charge's relaxation energy is its energy at the other's structure above its own minimum. Its phonon energy is from the cell's curvature along Q about that minimum, and its Huang–Rhys factor counts the phonons in its relaxation. A barrier on the curves is the least classical energy at which the two states meet, with the carrier at its band's edge. Tunnelling or a crossing off the line can make a real activation energy far lower, and a repulsive centre's field adds to it. Marcus's is (released − λ)²/4λ, for the mean relaxation energy λ, where the two are within twofold. A capture is inverted if it releases more than the final charge's relaxation energy. Light's energies are vertical ones, between the level and that band's edge. They're given where they lie in the gap and both charges keep the carrier on the defect, and don't show that it glows. A width is at half height, for a Gaussian. It takes one vibration along the line for all those in the cell, and so is narrower than they would give wherever soft and stiff ones both take part. A cross-section is for direct capture by many phonons alone, into one final structure, and is the coefficient over √(3kT/m), with the density-of-states mass. It leaves out capture through excited or hydrogen-like states, other vibrations, Auger capture and light, so a real one can be far larger. The carrier is taken to be in its band, though many oxides trap holes by themselves. A host's atom between the sites, with an empty site beside it, has sometimes just swung aside by about 1 Å, with its bonds whole. A small v is a vacancy.", "notes_with_values_in_HSE06_unless_they_name_another_method": ["In this host HSE06 traps a hole with no defect, about 0.11 eV from its band's edge. So a defect binds one only by as much as its level is deeper than that.", "Some of these results are doubtful; see the notes after them."], "band_gap_eV": {"HSE06": 5.72, "DD-r²SCAN": 6.58, "HISS": 6.58, "r²SCAN": 4.59}, "level_above_valence_band_eV": {"HSE06": 5.58, "DD-r²SCAN": 5.99, "HISS": 6.21, "r²SCAN": 4.82}, "distance_between_the_minima_u½Å": {"HSE06": 3.46, "DD-r²SCAN": 3.43, "HISS": 3.42, "r²SCAN": 3.34}, "longest_move_of_an_atom_Å": {"HSE06": 0.33, "DD-r²SCAN": 0.33, "HISS": 0.34, "r²SCAN": 0.3}, "part_of_each_relaxation_energy_from_ions_beyond_the_cell_eV": 0.28, "states": [{"charge": -2, "net_spin_μB": 2, "structure_in_HSE06": "One C lies on a 4-fold site of O, with 1 W at 2.04 Å, 3 Hf at 2.10 to 2.17 Å and 3 O at 2.68 to 2.72 Å. One W lies on a 7-fold site of Hf, with 1 C at 2.04 Å and 6 O at 2.07 to 2.22 Å. Those two atoms are 2.04 Å apart.", "relaxation_energy_eV": {"HSE06": 0.99, "DD-r²SCAN": 1.03, "HISS": 1.08, "r²SCAN": 0.89}, "phonon_energy_meV": {"HSE06": 30, "DD-r²SCAN": 30, "HISS": 31, "r²SCAN": 28}, "Huang_Rhys_factor": {"HSE06": 27.0, "DD-r²SCAN": 28.0, "HISS": 29.0, "r²SCAN": 25.0}}, {"charge": -3, "net_spin_μB": 3, "structure_in_HSE06": "One C lies on a 4-fold site of O, with 1 W at 2.06 Å and 3 Hf at 2.06 to 2.14 Å. One W lies on a 7-fold site of Hf, with 6 O at 2.05 to 2.73 Å and 1 C at 2.06 Å. Those two atoms are 2.06 Å apart.", "relaxation_is_a_rough_one_from_an_extended_curve_in": "HSE06, DD-r²SCAN and r²SCAN", "relaxation_energy_eV": {"HSE06": 1.1, "DD-r²SCAN": 1.18, "HISS": 1.26, "r²SCAN": 0.87}, "phonon_energy_meV": {"HSE06": 24, "DD-r²SCAN": 25, "HISS": 26, "r²SCAN": 22}, "Huang_Rhys_factor": {"HSE06": 38.0, "DD-r²SCAN": 40.0, "HISS": 41.0, "r²SCAN": 30.0}}], "electron_capture": {"reaction": "C_O–W_Hf(-2) + e⁻ → C_O–W_Hf(-3)", "centre": "repulsive", "energy_released_eV": {"HSE06": 0.14, "DD-r²SCAN": 0.59, "HISS": 0.37, "r²SCAN": -0.23}, "barrier_on_the_curves_eV": {"DD-r²SCAN": 0.08}, "Marcus's_barrier_eV": {"HSE06": 0.2, "DD-r²SCAN": 0.06, "HISS": 0.14, "r²SCAN": 0.35}, "absorbed_light_that_frees_the_carrier_eV": {"HSE06": 1.12, "DD-r²SCAN": 1.63, "HISS": 1.45, "r²SCAN": 0.66}, "direct_multiphonon_cross_section_at_300_K_cm²": {"HSE06": 2e-22, "DD-r²SCAN": 7.7e-20, "HISS": 2.4e-21, "r²SCAN": "under 1e-24"}, "its_range_among_the_hybrids_in_decades": 2.6, "in_HSE06": {"coupling_eV_per_u½Å": 0.018, "coupling_taken_at": "C_O–W_Hf(-3)", "Sommerfeld_factor_at_300_K": 0.00016, "coefficient_at_300_K_cm³_per_s": 1.9e-15, "cross_section_cm²": {"150 K": "under 1e-24", "450 K": 6.9e-21}, "its_activation_energy_near_300_K_eV": 0.26}}, "hole_capture": {"reaction": "C_O–W_Hf(-3) + h⁺ → C_O–W_Hf(-2)", "centre": "attractive", "energy_released_eV": {"HSE06": 5.58, "DD-r²SCAN": 5.99, "HISS": 6.21, "r²SCAN": 4.82}, "barrier_rests_on_an_extended_curve_in": "HSE06, DD-r²SCAN, HISS and r²SCAN", "barrier_on_the_curves_eV": {"HSE06": "over 2.5", "DD-r²SCAN": "over 2.5", "HISS": "over 2.5", "r²SCAN": "over 2.5"}, "Marcus's_barrier_eV": {"HSE06": "over 2.5", "DD-r²SCAN": "over 2.5", "HISS": "over 2.5", "r²SCAN": "over 2.5"}, "emitted_light_eV": {"HSE06": 4.6, "DD-r²SCAN": 4.95, "HISS": 5.13, "r²SCAN": 3.93}, "its_width_at_0_K_eV": {"HSE06": 0.41, "DD-r²SCAN": 0.43, "HISS": 0.43, "r²SCAN": 0.41}, "doubts_on_the_cross_section": "In HSE06 the capture releases over three times its relaxation energy, where one vibration gives far too little, and other routes usually take over. The coupling along the line is very weak, as it is where symmetry forbids it, so other vibrations, or a band just past the edge, may carry the capture. An attractive centre often captures much faster through its hydrogen-like states.", "direct_multiphonon_cross_section_at_300_K_cm²": {"HSE06": "under 1e-24", "DD-r²SCAN": "under 1e-24", "HISS": "under 1e-24", "r²SCAN": "under 1e-24"}, "in_HSE06": {"coupling_eV_per_u½Å": 0.0001, "coupling_taken_at": "C_O–W_Hf(-3)", "Sommerfeld_factor_at_300_K": 45.0}}, "agreement_between_methods": {"the_level_lies": {"in the gap's upper half": "HSE06, DD-r²SCAN and HISS", "outside the gap": "r²SCAN"}, "the_lower_barrier_on_the_curves_is": {"the electron's": "HSE06, DD-r²SCAN, HISS and r²SCAN"}, "the_electron's_capture_is": {"not inverted": "HSE06, DD-r²SCAN, HISS and r²SCAN"}, "the_hole's_capture_is": {"inverted": "HSE06, DD-r²SCAN, HISS and r²SCAN"}, "range_of_λ_among_the_hybrids_as_percent_of_its_mean": 11}, "atoms_in_HSE06": {"orbital_that_takes_the_carrier": "By Löwdin's projections at x = 0.5 and one k-point, which can make like atoms differ, it has 62% on W1 (mostly d) and 5% on O6 (mostly p), and 2% on the half of the atoms that is furthest from the defect.", "bonds_and_near_distances_that_change_most_Å_from_-2_to_-3": ["O6–W1 2.224 → 2.731", "Hf4–O6 2.227 → 2.129", "Hf5–O6 2.172 → 2.087", "O4–W1 2.175 → 2.256", "Hf6–O6 2.155 → 2.080", "O3–W1 2.170 → 2.233"], "columns": "atom | place at x = 0, in Å from the defect's middle | move to x = 1, in Å | moments at x = 0 and 1, in μB | Bader charges likewise", "nearest_atoms": ["C1 | -0.44 0.74 0.54 | -0.03 0.07 0.04 | 0.07 0.07 | -1.83 -1.87", "W1 | 0.44 -0.74 -0.54 | 0.10 0.06 0.14 | 1.40 2.11 | 2.29 1.92", "O1 | 2.24 0.25 -0.37 | 0.11 0.02 0.01 | 0.03 0.06 | -1.32 -1.33", "O2 | 1.29 -1.51 1.20 | 0.07 -0.05 0.10 | 0.02 0.06 | -1.33 -1.34", "Hf1 | 0.07 2.19 1.97 | -0.01 0.03 0.02 | 0.07 0.09 | 2.60 2.56", "Hf2 | -2.05 -0.32 1.53 | 0.02 0.01 -0.02 | 0.04 0.04 | 2.62 2.60", "Hf3 | -1.60 1.74 -0.99 | 0.00 -0.02 0.00 | 0.05 0.06 | 2.62 2.60", "O3 | -1.09 -1.96 0.40 | -0.01 -0.01 -0.01 | 0.04 0.05 | -1.38 -1.40", "O4 | -0.07 0.67 -2.12 | -0.02 -0.04 -0.01 | 0.04 0.04 | -1.38 -1.39", "O5 | 1.73 -2.33 -1.34 | -0.04 0.00 -0.01 | 0.04 0.04 | -1.33 -1.35", "O6 | -0.60 -1.81 -2.19 | -0.15 -0.18 -0.23 | 0.03 0.05 | -1.39 -1.39", "O7 | -2.95 0.34 -0.30 | 0.00 -0.01 -0.01 | 0.01 0.01 | -1.36 -1.36", "O8 | -1.08 3.38 0.36 | -0.01 0.03 -0.01 | 0.01 0.01 | -1.41 -1.41", "Hf4 | -1.67 -3.38 -1.03 | 0.02 0.02 -0.03 | 0.01 0.02 | 2.76 2.77", "Hf5 | 0.98 -2.93 -3.17 | -0.03 0.01 -0.02 | 0.02 0.02 | 2.76 2.75", "Hf6 | -1.24 -0.36 -3.65 | -0.01 -0.04 0.00 | 0.01 0.01 | 2.76 2.75"]}, "curves_in_HSE06": {"columns": "x | Q in u½Å | the cell's energy in eV above its own minimum, of C_O–W_Hf(-2) | of C_O–W_Hf(-3). Brackets mark a point that the curve leaves out, as one charge's electrons are changing their state there or before it, and a dash one that wasn't obtained.", "points": ["-1.01 | -3.50 | 2.674 | (3.262)", "-0.81 | -2.81 | 1.462 | (2.065)", "-0.59 | -2.04 | 0.650 | (1.267)", "-0.37 | -1.29 | 0.222 | (0.851)", "0.00 | 0.00 | 0.000 | (0.642)", "0.25 | 0.86 | 0.068 | 0.462", "0.50 | 1.73 | 0.235 | 0.207", "0.75 | 2.59 | 0.459 | 0.051", "1.00 | 3.46 | 0.704 | 0.000", "1.41 | 4.88 | 1.177 | 0.136", "1.87 | 6.45 | (1.922) | 0.592", "2.34 | 8.10 | – | 1.393", "2.85 | 9.85 | – | 2.597"]}, "host_crystal": {"primitive_cell_Å": ["5.1136 0.0000 -0.0068", "0.0000 5.1816 0.0000", "-0.8647 0.0000 5.2237"], "supercell_matrix": [[-1, 2, -1], [1, 2, 1], [2, -1, -1]], "nearest_image_Å": 12.4, "means_over_directions_in_r²SCAN": {"optical_permittivity": 4.55, "static_permittivity": 17.6, "mean_longitudinal_optical_phonon_meV": 83}, "masses_of_one_band_and_valley_in_HSE06": {"electron": {"density_of_states": 1.6, "harmonic_mean": 1.3}, "hole": {"density_of_states": 3.1, "harmonic_mean": 2.7}}}, "notes_on_the_results": {"notes_with_values_in_HSE06_unless_they_name_another_method": ["At the other charge's structure C_O–W_Hf(-3) has a lower electronic state than the one whose values are given: by 0.07 eV in HISS (net spin 3 μB).", "In the search for starts this pair at -3 lay above its separated parts at every Fermi level, so there it isn't bound, and would last only while they can't move.", "In r²SCAN the level lies outside the gap, so one of the two charges would give up its carrier to a band."]}, "run_times": ["HSE06 relaxation and search for lower electronic states in our DFT code, 3 runs (144 atoms): 41 to 46 s each on one H100.", "HSE06 in our DFT code: both charges' relaxations, the points of both curves, and the searches for lower electronic states (144 atoms): 408 s on one H100.", "HSE06 relaxation of the perfect supercell, and band edges in the primitive cell, in our DFT code (144 atoms): 19 s on one H200.", "HSE06 electron–phonon couplings with the band edges in our DFT code (144 atoms): 125 s on one H100.", "DD-r²SCAN in our DFT code: both charges' relaxations, the points of both curves, and the searches for lower electronic states (144 atoms): 490 s on one H100.", "DD-r²SCAN relaxation of the perfect supercell, and band edges in the primitive cell, in our DFT code (144 atoms): 17 s on one H200.", "HISS in our DFT code: both charges' relaxations, the points of both curves, and the searches for lower electronic states (144 atoms): 423 s on one H100.", "HISS relaxation of the perfect supercell, and band edges in the primitive cell, in our DFT code (144 atoms): 49 s on one H200.", "r²SCAN in our DFT code: both charges' relaxations, the points of both curves, and the searches for lower electronic states (144 atoms): 1,986 s on 32 vCPUs (AMD EPYC 9755).", "r²SCAN relaxation of the perfect supercell, and band edges in the primitive cell, in our DFT code (144 atoms): 20 s on 32 vCPUs (AMD EPYC)."]}